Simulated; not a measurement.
{"formula": "LiAg2AsO4", "space_group": "I-4", "property": "refractive index and optical absorption", "method": {"name": "r²SCAN by independent particles, moved to HSE06's gap, without excitons, local fields, phonons or spin–orbit coupling", "program": "dft", "known_error": "In our tests on 54 crystals with direct gaps over 1.2 eV, it missed the refractive index measured below the gap by 3% on average, while Abbe numbers were about a quarter too high, and absorption near the edge was often only half the measured."}, "notes": ["The onsets share the error of HSE06's gap. In our tests on 80 compounds of Cu or Ag, HSE06 missed the measured gap by 0.35 eV on average, and was usually too narrow.", "The remaining notes are on the crystal's structure and ground state.", "r²SCAN puts Cu's and Ag's filled d levels too high, so such a compound's gap is typically 0.8 to 1.5 eV too narrow, and can close."], "values": {"refractive_index_at_long_wavelengths": 1.91, "electronic_permittivity": 3.64, "refractive_index_at_589_nm": 1.97, "refractive_index_at_589_nm_by_polarisation": {"across c": 1.98, "along c": 1.95}, "birefringence_at_long_wavelengths": 0.026, "birefringence_at_589_nm": 0.034, "abbe_number": null, "onset_of_direct_absorption_at_1_per_μm_eV": 2.72, "onset_above_band_gap_eV": 0.39, "onset_of_direct_absorption_at_10_per_μm_eV": 4.99, "direct_absorption_at_589_nm_per_μm": 0, "efficiency_of_an_ideal_solar_cell_0.5_μm_thick_by_direct_absorption_percent": 6.9}, "structure": {"cell": {"a": 5.019, "c": 8.374}, "sites": [["Li", "2a", 0, 0, 0], ["Ag", "2b", 0, 0, 0.5], ["Ag", "2c", 0, 0.5, 0.25], ["As", "2d", 0, 0.5, 0.75], ["O", "8g", 0.1562, 0.2717, 0.8665]], "relaxed_in": "r²SCAN", "starting_structure": "a calculated one from the Alexandria database"}, "ground_state": {"method": "r²SCAN", "program": "dft", "energy_above_hull_meV_per_atom": 16, "magnetic_order": "none"}, "notes_on_the_results": {"notes": ["Every transition is moved up by 1.25 eV, which makes the least direct gap 2.65 eV, as in HSE06. The band gap in HSE06 is 2.33 eV, and without phonons nothing is absorbed between the two.", "The transition across r²SCAN's least direct gap, at Γ, is weak: its Kane energy 2|p|²/m is 0.26 eV, as a mean over polarisations (0.00 across c and 0.79 along c). The first transition at that point whose mean Kane energy is 1 eV or more lies 2.63 eV higher.", "Some polarisation reaches 1 per μm at 2.66 eV, and at 2.84 eV all of them do, a spread of 0.18 eV. By axis, it is first reached at 2.84 eV across c and 2.66 eV along c.", "Up to 10 eV, the mean ε₂, smoothed by 0.1 eV, has a peak of 3.8 at 9.3 eV.", "The mean index rises by 0.0680 from 656 to 486 nm, for an Abbe number of 14.2, which doesn't count, since the crystal absorbs at or near those wavelengths.", "Sunlight (AM1.5G) offers 8.5 mA/cm² above the band gap of 2.33 eV, of which a film 500 nm thick on a mirror, with no reflection at its front, absorbs 3.7 by direct transitions. With only the radiative loss of a perfect absorber with that gap, a film's efficiency would be 6.9%. With so indirect a gap a real film also absorbs with a phonon's help, as silicon does, and could be far more efficient."]}, "run_times": {"this_property": ["HSE06 single point with band energies (8 atoms, 128 k-points, bands at 1 k-point): 13 s on 16 vCPUs (Intel Xeon).", "r²SCAN single point with independent-particle optics (8 atoms, 144 k-points, 36-point k-mesh for the optics, 64 bands, k·p interpolation between the k-points): 27 s on 4 vCPUs (Intel Xeon).", "r²SCAN single point with independent-particle optics (8 atoms, 144 k-points, 1 k-point for the optics, 11 empty bands): 12 s on 4 vCPUs (Intel Xeon).", "Together these used 6.1 vCPU-minutes."]}}